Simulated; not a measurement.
{"formula": "BaAg2TiS4", "space_group": "I222", "property": "infrared spectrum", "method": {"name": "r²SCAN, from the harmonic vibrations at Γ and the Born charges", "program": "dft", "known_error": "In our tests of r²SCAN on 200 measured infrared and Raman lines of 41 crystals, half of the frequencies were within 1.6% and nine in ten within 7%, soft ones worst, but no intensity was compared with a measurement."}, "notes": ["By symmetry, the optical modes are 4A, seen in Raman spectra alone; and 5B1 + 6B2 + 6B3, seen in both Raman and infrared spectra.", "Only a few kinds of bond are examined in naming a mode's motion, so it may also stretch others.", "The lines are at their harmonic, transverse frequencies. Stability away from Γ wasn't calculated. Intensities are areas, averaged over directions and for a mole of the formula as it's written. A relative one has the largest as 100, and is null where symmetry forbids the line. Brackets give the direction of the field that is absorbed. Only the main shares of the kinetic energy are given.", "The remaining notes are on the crystal's structure and ground state.", "r²SCAN puts Cu's and Ag's filled d levels too high, so such a compound's gap is typically 0.6 to 1.1 eV too narrow, and can close."], "values": {"infrared_active_lines": 17, "strongest_line_cm-1": 392, "its_intensity_km_per_mol": 1041, "total_intensity_km_per_mol": 3176, "highest_polar_longitudinal_frequency_cm-1": 440, "lines": [{"frequency_cm-1": 40, "symmetry": "B3 (∥ a)", "relative_intensity": 0, "raman_active": true, "kinetic_energy": "Ag 74%, Ba 20%"}, {"frequency_cm-1": 48, "symmetry": "B1 (∥ c)", "relative_intensity": 1, "raman_active": true, "kinetic_energy": "Ag 59%, Ba 24%"}, {"frequency_cm-1": 51, "symmetry": "B2 (∥ b)", "relative_intensity": 5, "raman_active": true, "kinetic_energy": "Ag 79%"}, {"frequency_cm-1": 56, "symmetry": "B3 (∥ a)", "relative_intensity": 3, "raman_active": true, "kinetic_energy": "Ba 38%, Ag 38%, S 20%"}, {"frequency_cm-1": 69, "symmetry": "B2 (∥ b)", "relative_intensity": 5, "raman_active": true, "kinetic_energy": "Ba 53%, Ag 27%, S 19%"}, {"frequency_cm-1": 71, "symmetry": "A", "relative_intensity": null, "raman_active": true, "kinetic_energy": "Ag 100%"}, {"frequency_cm-1": 108, "symmetry": "B2 (∥ b)", "relative_intensity": 8, "raman_active": true, "kinetic_energy": "S 32%, Ag 32%, Ti 29%"}, {"frequency_cm-1": 114, "symmetry": "B1 (∥ c)", "relative_intensity": 20, "raman_active": true, "kinetic_energy": "Ba 50%, S 36%"}, {"frequency_cm-1": 128, "symmetry": "B3 (∥ a)", "relative_intensity": 6, "raman_active": true, "kinetic_energy": "S 53%, Ti 23%"}, {"frequency_cm-1": 141, "symmetry": "B3 (∥ a)", "relative_intensity": 1, "raman_active": true, "kinetic_energy": "S 67%, Ti 17%"}, {"frequency_cm-1": 145, "symmetry": "B2 (∥ b)", "relative_intensity": 3, "raman_active": true, "kinetic_energy": "S 88%"}, {"frequency_cm-1": 159, "symmetry": "A", "relative_intensity": null, "raman_active": true, "kinetic_energy": "S 100%"}, {"frequency_cm-1": 197, "symmetry": "B1 (∥ c)", "relative_intensity": 3, "raman_active": true, "kinetic_energy": "S 82%, Ti 17%"}, {"frequency_cm-1": 221, "symmetry": "A", "relative_intensity": null, "raman_active": true, "kinetic_energy": "S 100%"}, {"frequency_cm-1": 244, "symmetry": "B1 (∥ c)", "relative_intensity": 0, "raman_active": true, "kinetic_energy": "S 99%"}, {"frequency_cm-1": 269, "symmetry": "B3 (∥ a)", "relative_intensity": 10, "raman_active": true, "kinetic_energy": "S 76%, Ag 23%"}, {"frequency_cm-1": 278, "symmetry": "B2 (∥ b)", "relative_intensity": 5, "raman_active": true, "kinetic_energy": "S 75%, Ag 21%"}, {"frequency_cm-1": 363, "symmetry": "A", "relative_intensity": null, "raman_active": true, "kinetic_energy": "S 100%", "motion": "stretches Ti–S"}, {"frequency_cm-1": 392, "symmetry": "B1 (∥ c)", "relative_intensity": 100, "raman_active": true, "kinetic_energy": "Ti 54%, S 46%", "motion": "stretches Ti–S"}, {"frequency_cm-1": 398, "symmetry": "B3 (∥ a)", "relative_intensity": 71, "raman_active": true, "kinetic_energy": "S 56%, Ti 44%", "motion": "stretches Ti–S"}, {"frequency_cm-1": 409, "symmetry": "B2 (∥ b)", "relative_intensity": 64, "raman_active": true, "kinetic_energy": "Ti 52%, S 48%", "motion": "stretches Ti–S"}]}, "structure": {"cell": {"a": 6.551, "b": 7.21, "c": 8.194}, "sites": [["Ag", "4i", 0, 0, 0.3199], ["Ba", "2b", 0.5, 0, 0], ["Ti", "2d", 0, 0.5, 0], ["S", "8k", 0.1892, 0.3102, 0.837]], "relaxed_in": "r²SCAN", "starting_structure": "a calculated one from the Alexandria database"}, "ground_state": {"method": "r²SCAN", "program": "dft", "energy_above_hull_meV_per_atom": 2, "magnetic_order": "none"}, "notes_on_the_results": {"notes": ["The Born charges, as means over directions and each element's atoms, are 0.98 for Ag, 2.85 for Ba, 3.66 for Ti and −2.12 for S. A line's dipole needn't follow from the mean Born charges, since their principal values run from 0.73 to 1.25 for Ag, from 2.97 to 4.51 for Ti and from −3.69 to −1.16 for S."]}, "run_times": {"this_property": ["r²SCAN DFPT Γ-point phonons, permittivity and Born charges with their ground state (8 atoms, 6×6×6 k-mesh, further k-points of its own for the field's response): 95 s on 16 vCPUs (AMD EPYC)."]}}